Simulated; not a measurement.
{"formula": "Ru2MnGa", "space_group": "Fm-3m", "property": "relaxed structure and ground state", "method": {"name": "r²SCANh", "program": "dft", "in_general": "The crystal is relaxed with density functional theory in a plane-wave PAW code, using r²SCANh, a hybrid of r²SCAN with a tenth of exact exchange, with spin. DFT starts from a learned potential's guess (PET-MAD or PET-OMat) where that lies near the starting structure, and from the starting structure too where the guess goes far. A few collinear magnetic orders are tried wherever a moment survives, and the relaxation keeps the starting symmetry unless such an order lowers it. All this is at 0 K, for perfectly ordered crystals, without zero-point energy, spin–orbit coupling, a Hubbard U or long-range dispersion forces. Here r²SCAN relaxes each crystal first and searches its magnetic orders. r²SCANh then relaxes it again on a coarser k-mesh, and its energy is corrected to the usual mesh by the change that r²SCAN shows between the two. That leaves an error of about 2 meV per atom in an insulator, and up to 20 in a metal. Where both functionals give a crystal no moments and a gap of over 0.15 eV, and r²SCAN shows that the coarser mesh displaces its structure, that is corrected in the same way.", "caveats": ["In a magnetic alloy or element, r²SCANh has several states of the d orbitals, and one of lower symmetry may lie below this one. In our tests in HSE06 one did in four of eight such metals, by 0.04 to 0.21 eV per atom. Opposed spins can themselves lower the symmetry and reach such a state, so the difference between the two orders may be off by as much."]}, "notes": ["In a magnetic alloy or element, r²SCANh has several states of the d orbitals, and one of lower symmetry may lie below this one. In our tests in HSE06 one did in four of eight such metals, by 0.04 to 0.21 eV per atom. Opposed spins can themselves lower the symmetry and reach such a state, so the difference between the two orders may be off by as much.", "r²SCANh began from r²SCAN's result, and ran on a coarser k-mesh. Its energy is corrected to the usual mesh by the change that r²SCAN shows between the two, which in a metal leaves it uncertain by 5 to 20 meV per atom."], "structure": {"cell": {"a": 5.962}, "sites": [["Ru", "8c", 0.25, 0.25, 0.25], ["Mn", "4a", 0, 0, 0], ["Ga", "4b", 0.5, 0.5, 0.5]], "relaxed_in": "r²SCANh", "starting_structure": "a calculated one from the Materials Cloud three-dimensional crystals database, as copied in the data set Massive Atomic Diversity", "before_relaxation": {"space_group": "Fm-3m", "cell": {"a": 5.913}, "sites": [["Ru", "8c", 0.25, 0.25, 0.25], ["Mn", "4a", 0, 0, 0], ["Ga", "4b", 0.5, 0.5, 0.5]]}}, "values": {"volume_Å3_per_atom": 13.25, "density_g_per_cm3": 10.24, "formation_energy_eV_per_atom": -0.338, "band_gap_eV": 0.0, "magnetic_order": "antiferromagnetic", "net_spin_moment_μB_per_formula_unit": 0.0, "largest_atomic_spin_moment_μB": 3.39}, "notes_on_the_results": {"notes": ["Relaxed Ru₂MnGa: space group Fm-3m, 4 atoms in the primitive cell, 13.25 Å³ per atom, 10.24 g/cm³", "Neighbours: Ru has 4 Ga at 2.58 Å, 4 Mn at 2.58 Å and 6 Ru at 2.98 Å. Mn has 8 Ru at 2.58 Å and 6 Ga at 2.98 Å. Ga has 8 Ru at 2.58 Å and 6 Mn at 2.98 Å.", "Formation energy: −0.338 eV per atom, from hcp Ru (space group P6_3/mmc), antiferromagnetic δ-Mn (space group Im-3m, not its usual form) and α-Ga (space group Cmce).", "Magnetism: undecided, since r²SCANh can't rank its best parallel and opposed orders. The results here are for the one that is antiferromagnetic, with no net moment. Spins are opposed in half of the Mn–Mn pairs at 4.22 Å and in all at 5.96 Å. The spins form alternating (111) layers, 3.4 Å apart. The moments within atomic spheres, whose radii are about 0.4 of each atom's shortest bond and so grow with it, are Ru ±0.11, Mn ±3.39 μB. r²SCAN searched the magnetic orders from six collinear starts, and its best whose large Mn spins aren't parallel was then relaxed in r²SCANh too. In r²SCANh that lies 36 meV per Mn below the state whose large Mn spins are parallel, give or take 80 on these k-meshes, which is too little to rank them. The order that can't be ranked against this one has a net moment. In r²SCAN itself, the best order with opposed spins lies 47 meV per Mn below parallel spins.", "This order strains the crystal by up to 0.2%, which is averaged out in the structure above.", "r²SCAN had relaxed the crystal to 13.22 Å³ per atom.", "Band gap (r²SCANh): none, so it is a metal."]}, "run_times": {"this_calculation": ["r²SCAN single point, 2 runs (4 atoms, spin-polarised): 6 s (6×6×6 k-mesh) and 13 s (9×9×9 k-mesh, light settings) on 4 vCPUs.", "r²SCAN relaxation (4 atoms, 9×9×9 k-mesh, spin-polarised, 3 steps): 9 s on 4 vCPUs (AMD EPYC).", "r²SCAN relaxation, 2 runs (spin-polarised): 10 s (4 atoms, 16×16×16 k-mesh, 4 steps) and 10 s (8 atoms, 392 k-points, 5 steps) on 16 vCPUs (AMD EPYC).", "r²SCAN single point, 12 runs: from 7 s (4 atoms, 9×9×9 k-mesh, light settings) to 40 s (16 atoms, 216 k-points, spin-polarised, light settings) on 4 vCPUs, summing to 3.5 min.", "r²SCANh single point, 4 runs (spin-polarised): from 32 s (4 atoms, 8×8×8 k-mesh) to 7.6 min (8 atoms, 256 k-points) on 16 vCPUs, summing to 12 min.", "r²SCANh relaxation, 2 runs (spin-polarised, 4 steps): 2.2 min (4 atoms, 8×8×8 k-mesh) and 6.2 min (8 atoms, 256 k-points) on 16 vCPUs (AMD EPYC).", "Together these used 5.7 vCPU-hours."]}}